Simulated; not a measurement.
{"formula": "ScTi5N4", "space_group": "C2/m", "property": "relaxed structure and formation energy", "method": {"name": "r²SCAN", "program": "dft", "known_error": "On compounds other than oxides and halides in our tests, it missed measured formation enthalpies by 0.06 eV per atom and volumes by 1.6% on average. Its competing phases and elements may have used any of our builds. Put on one zero, their energies agreed within 0.13 meV per atom in nine of ten, but about one magnetic run in fifty ended in another state."}, "notes": ["A learned potential took the relaxation's first steps, and DFT finished it. No distortion of lower symmetry was looked for, except any that an order of spins or orbitals brings, so the crystal may be unstable against one.", "The hull is built from a list of measured and predicted phases of these elements, in the same method. Most of those were relaxed by a learned potential and then loosely by DFT, which in a few left the potential's cell as it was.", "In our tests the cohesive energies of 22 transition metals missed by 0.4 eV per atom on average, and a compound carries its elements' errors in proportion.", "The states at the Fermi level are averaged over about 0.1 eV.", "A label such as Ti1 counts that element's sites, in the structure's order.", "The formation energy is relative to hcp Sc (ferromagnetic in r²SCAN, unlike the real metal; the moments lower that metal by about 40 meV per Sc atom), ω-Ti (lower in r²SCAN than its usual form) and N₂ molecules.", "Our list of phases has no other structure of this formula, so none was compared."], "values": {"formation_energy_eV_per_atom": -1.644, "energy_above_hull_meV_per_atom": 67, "cohesive_energy_eV_per_atom": 6.3, "band_gap_eV": 0.0, "states_at_fermi_level_per_eV_per_atom": 0.4, "unenhanced_sommerfeld_coefficient_mJ_per_K2_per_mol_of_atoms": 0.94, "density_g_per_cm3": 4.85, "volume_Å3_per_atom": 11.66, "magnetic_order": "none", "dimensions_of_bonding": 3, "is_polar": false, "nearest_neighbours_Å": {"Ti–N": 2.06, "Sc–N": 2.14}, "neighbours": {"Sc": "6 N (2 at 2.14 and 4 at 2.22 Å), 10 Ti (4 at 2.94, 4 at 2.98 and 2 at 3.08 Å) and 2 Sc at 3.05 Å [ScN₆ octahedron, angles 87 to 93°]", "Ti1": "4 N at 2.11 Å, 10 Ti (4 at 3.00, 2 at 3.05 and 4 at 3.14 Å) and 2 Sc at 3.08 Å", "Ti2": "3 N (2 at 2.08 and 1 at 2.10 Å), 10 Ti at 2.86 to 3.30 Å and 2 Sc at 2.98 Å", "Ti3": "4 N (1 at 2.06, 2 at 2.10 and 1 at 2.11 Å), 10 Ti at 2.86 to 3.30 Å and 2 Sc at 2.94 Å", "N1": "5 Ti (1 at 2.06, 2 at 2.08 and 2 at 2.10 Å) and 1 Sc at 2.14 Å", "N2": "4 Ti (1 at 2.10 and 3 at 2.11 Å) and 2 Sc at 2.22 Å"}, "lowest_mixture_of_other_formulas": [{"formula": "Ti2N", "space_group": "P4_2/mnm", "share_of_atoms": 0.525, "formation_energy_eV_per_atom": -1.458, "structure_is_from": "the Materials Project"}, {"formula": "Ti6N5", "space_group": "C2/m", "share_of_atoms": 0.275, "formation_energy_eV_per_atom": -1.854, "structure_is_from": "Alexandria"}, {"formula": "ScN", "space_group": "Fm-3m", "share_of_atoms": 0.2, "formation_energy_eV_per_atom": -2.18, "structure_is_from": "the Materials Project"}], "energy_above_that_mixture_meV_per_atom": 67}, "structure": {"cell": {"a": 12.901, "b": 3.045, "c": 6.152, "beta": 105.17}, "sites": [["Sc", "2a", 0, 0, 0], ["Ti", "2c", 0, 0, 0.5], ["Ti", "4i", 0.3268, 0, 0.6802], ["Ti", "4i", 0.3366, 0, 0.1496], ["N", "4i", 0.172, 0, 0.0894], ["N", "4i", 0.4944, 0, 0.7346]], "relaxed_in": "r²SCAN", "before_relaxation": {"source": "a calculated one from the Alexandria database", "space_group": "C2/m", "cell": {"a": 12.974, "b": 3.062, "c": 6.169, "beta": 105.13}, "sites": [["Sc", "2a", 0, 0, 0], ["Ti", "2c", 0, 0, 0.5], ["Ti", "4i", 0.3275, 0, 0.6806], ["Ti", "4i", 0.3368, 0, 0.1487], ["N", "4i", 0.1722, 0, 0.0906], ["N", "4i", 0.4945, 0, 0.7347]]}}, "notes_on_the_results": {"notes": ["Through its 6 N, Sc shares edges with 2 Sc and 10 Ti, and corners with 6 Ti. Through its 4 N, Ti1 shares edges with 2 Sc and 2 Ti, and corners with 4 Sc and 8 Ti (Ti–N–Ti 91 to 96°). Through its 3 N, Ti2 shares edges with 2 Sc and 1 Ti, and corners with 9 Ti (Ti–N–Ti 93 to 177°). Through its 4 N, Ti3 shares edges with 2 Sc and 3 Ti, and corners with 1 Sc and 9 Ti (Ti–N–Ti 91 to 177°).", "No lower state came from starting with parallel or opposed spins."]}, "run_times": {"relaxation_and_ground_state": ["The learned potential PET-MAD, first guess at the structure, which DFT may not use (10 atoms): 12 s on 4 vCPUs (AMD EPYC).", "r²SCAN single point, 11 runs: from 6 s (10 atoms, 288 k-points, light settings) to 43 s (20 atoms, 144 k-points, spin-polarised, light settings) on 4 vCPUs, summing to 3.4 min.", "r²SCAN single point (20 atoms, 144 k-points, spin-polarised, light settings): 4 s on one H100 GPU.", "r²SCAN relaxation, 2 runs (10 atoms): 37 s (288 k-points, 7 steps) and 60 s (768 k-points, 4 steps) on 4 vCPUs (Intel Xeon).", "r²SCAN single point with band energies (10 atoms, 450 k-points, bands at 497 k-points): 38 s on 4 vCPUs (Intel Xeon Platinum 8488C).", "Together these used 23 vCPU-minutes and 4 s of an H100."]}}